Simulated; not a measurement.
{"formula": "CaAlB3O7", "space_group": "Cmme", "property": "Seebeck coefficient against doping and temperature", "of": {"carriers": "electrons"}, "method": {"name": "Boltzmann equation at a constant relaxation time, on r²SCAN's bands with spin–orbit coupling", "program": "The DFT code and BoltzTraP2 26.3.1"}, "notes": ["BoltzTraP2 interpolated the bands from 236 k-points that symmetry leaves distinct, and misses further points near the edges by about 1 meV.", "Each mass is that of one parabolic band with as many electrons and the same conductivity or Seebeck coefficient.", "The values without an axis are for grains of all orientations side by side.", "While one sign of carrier conducts, the coefficient depends on how the relaxation time changes with energy, and not on its length. The second set of values has scattering in proportion to the density of states, which in doped crystals missed measurements by more, nearly always falling short, and sometimes had the wrong sign.", "The highest power factor is sought among the dopings of 10¹⁷ to 10²¹ per cm³ that give the coefficient the carriers' own sign, and leave the Fermi level within 0.5 eV of the gap.", "Doping only moves the Fermi level in the static crystal's bands, which is crude at 10²¹ per cm³. Phonon drag and polarons are left out, and whether the crystal can be so doped or so heated isn't calculated.", "The remaining notes are on the crystal's structure and ground state.", "The gap in r²SCAN is typically 20 to 30% too narrow, by our tests."], "caution": "Some of these results are doubtful; see the notes after them.", "structure": {"cell": {"a": 7.958, "b": 11.718, "c": 4.368}, "sites": [["Ca", "4e", 0.25, 0.25, 0], ["Al", "4c", 0, 0, 0], ["B", "4b", 0.25, 0, 0.5], ["B", "8m", 0, 0.1367, 0.4578], ["O", "4g", 0, 0.25, 0.329], ["O", "8m", 0, 0.1313, 0.7762], ["O", "16o", 0.1465, 0.073, 0.3]], "relaxed_in": "r²SCAN", "starting_structure": "a measured one from the Crystallography Open Database"}, "values": {"net_doping_per_cm3": [1e+18, 1e+19, 1e+20, 1e+21], "seebeck_coefficient_microvolt_per_K": {"300 K": [-488, -293, -122, -41], "600 K": [-588, -391, -205, -78], "900 K": [-653, -456, -265, -114]}, "seebeck_coefficient_with_scattering_by_density_of_states_microvolt_per_K": {"300 K": [-431, -239, -78, -8], "600 K": [-521, -324, -140, -20], "900 K": [-577, -379, -188, -44]}, "seebeck_coefficient_by_axis_microvolt_per_K": {"a": {"300 K": [-486, -291, -120, -34], "600 K": [-582, -385, -198, -55], "900 K": [-635, -438, -244, -73]}, "b": {"300 K": [-479, -283, -109, 8], "600 K": [-559, -361, -170, -8], "900 K": [-603, -404, -209, -33]}, "c": {"300 K": [-494, -299, -129, -52], "600 K": [-603, -406, -221, -99], "900 K": [-678, -481, -290, -140]}}, "conductivity_over_relaxation_time_1e18_per_ohm_m_s": {"300 K": [0.029, 0.29, 2.7, 20], "600 K": [0.026, 0.26, 2.5, 19], "900 K": [0.023, 0.23, 2.2, 17]}, "conductivity_over_relaxation_time_by_axis_1e18_per_ohm_m_s": {"a": {"300 K": [0.028, 0.28, 2.6, 17], "600 K": [0.025, 0.25, 2.3, 15], "900 K": [0.021, 0.21, 2.0, 13]}, "b": {"300 K": [0.019, 0.19, 1.7, 5.6], "600 K": [0.015, 0.15, 1.3, 5.0], "900 K": [0.011, 0.11, 0.98, 4.4]}, "c": {"300 K": [0.04, 0.4, 3.9, 36], "600 K": [0.039, 0.39, 3.8, 36], "900 K": [0.037, 0.37, 3.7, 35]}}, "fermi_level_above_the_conduction_band_bottom_eV": {"300 K": [-0.08, -0.02, 0.07, 0.28], "600 K": [-0.22, -0.1, 0.04, 0.27], "900 K": [-0.39, -0.21, -0.02, 0.24]}, "conductivity_mass_in_electron_masses": {"300 K": [0.97, 0.98, 1.0, 1.4], "600 K": [1.1, 1.1, 1.1, 1.5], "900 K": [1.2, 1.2, 1.3, 1.6]}, "seebeck_mass_in_electron_masses": {"300 K": [0.96, 0.96, 1.0, 1.4], "600 K": [1.0, 1.0, 1.1, 1.4], "900 K": [1.2, 1.2, 1.2, 1.4]}, "highest_power_factor_over_relaxation_time_1e10_W_per_m_K2_s": {"300 K": 4.1, "600 K": 12, "900 K": 23}, "doping_at_that_power_factor_per_cm3": {"300 K": 9e+19, "600 K": 4e+20, "900 K": 8e+20}, "seebeck_coefficient_at_that_power_factor_microvolt_per_K": {"300 K": -129, "600 K": -118, "900 K": -124}, "gap_of_these_bands_eV": 5.94}, "ground_state": {"method": "r²SCAN", "program": "dft", "energy_above_hull_meV_per_atom": 0, "magnetic_order": "none"}, "notes_on_the_results": {"notes": ["The bands have a gap of 5.94 eV, against a gap of 5.94 eV without spin–orbit coupling.", "Within 0.3 eV of their bottom, the conduction bands have minima at Γ (one valley)."], "on_the_method": {"known_error": "In our only tests with gaps over 1 eV in r²SCAN, on three oxides and TiCoSb, whose gaps reach 2.2 eV, it fell short of all 14 measured coefficients, typically by a third."}}, "run_times": {"this_property": ["r²SCAN+SOC single point with band energies, 3 runs (24 atoms, 54 k-points): from 22 s (bands at 48 k-points) to 74 s (bands at 31 k-points) on 16 vCPUs (AMD EPYC), summing to 2.4 min.", "BoltzTraP2, band interpolation and Boltzmann transport (24 atoms, 14 bands, 236 irreducible k-points): 6 s on 4 vCPUs (Intel Xeon).", "BoltzTraP2, band interpolation and search for valleys (24 atoms, 14 bands, 236 irreducible k-points): 2 s on 4 vCPUs (Intel Xeon).", "Together these used 39 vCPU-minutes."]}}